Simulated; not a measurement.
{"formula": "EuH2", "space_group": "P6_3/mmc", "property": "relaxed structure and formation energy", "method": {"name": "r²SCAN", "program": "dft", "known_error": "On compounds other than oxides and halides in our tests, it missed measured formation enthalpies by 0.06 eV per atom and volumes by 1.6% on average. Its competing phases and elements may have used any of our builds. Put on one zero, their energies agreed within 0.13 meV per atom in nine of ten, but about one magnetic run in fifty ended in another state."}, "notes": ["A learned potential took the relaxation's first steps, and DFT finished it. No distortion of lower symmetry was looked for, except any that an order of spins or orbitals brings, so the crystal may be unstable against one.", "The hull is built from a list of measured and predicted phases of these elements, in the same method. Most of those were relaxed by a learned potential and then loosely by DFT, which in a few left the potential's cell as it was.", "The states at the Fermi level are averaged over about 0.1 eV.", "The formation energy leaves out zero-point energy, which matters with so much hydrogen.", "A label such as H1 counts that element's sites, in the structure's order.", "The relaxed crystal is itself among the listed phases, one from the Materials Project.", "r²SCAN can make the volume of a compound of divalent Eu 5% too small.", "r²SCAN can choose the wrong magnetic order in a metal."], "caution": "Some of these results are doubtful; see the notes after them.", "structure": {"cell": {"a": 3.989, "c": 5.469}, "sites": [["Eu", "2c", "1/3", "2/3", 0.25], ["H", "2a", 0, 0, 0], ["H", "2d", "1/3", "2/3", 0.75]], "relaxed_in": "r²SCAN", "before_relaxation": {"source": "a calculated one from the Open Quantum Materials Database", "space_group": "P6_3/mmc", "cell": {"a": 3.953, "c": 5.175}, "sites": [["Eu", "2c", "1/3", "2/3", 0.25], ["H", "2a", 0, 0, 0], ["H", "2d", "1/3", "2/3", 0.75]]}}, "values": {"formation_energy_eV_per_atom": -0.648, "energy_above_hull_meV_per_atom": 35, "cohesive_energy_eV_per_atom": 2.93, "band_gap_eV": 0.0, "states_at_fermi_level_per_eV_per_atom": 0.06, "unenhanced_sommerfeld_coefficient_mJ_per_K2_per_mol_of_atoms": 0.15, "density_g_per_cm3": 6.78, "volume_Å3_per_atom": 12.56, "magnetic_order": "ferromagnetic", "kind_of_order_is_decided_in_this_method": true, "net_moment_μB_per_formula_unit": 7.0, "dimensions_of_bonding": 3, "is_polar": false, "nearest_neighbours_Å": {"Eu–H": 2.3}, "neighbours": {"Eu": "11 H (3 at 2.30, 6 at 2.68 and 2 at 2.73 Å) and 6 Eu at 3.58 Å", "H1": "6 Eu at 2.68 Å", "H2": "5 Eu (3 at 2.30 and 2 at 2.73 Å)"}, "lowest_mixture_of_other_formulas": [{"formula": "Eu10H21", "space_group": "P-1", "share_of_atoms": 0.939, "formation_energy_eV_per_atom": -0.649, "structure_is_by_analogy": true}, {"formula": "EuH", "space_group": "P4/nmm", "share_of_atoms": 0.061, "formation_energy_eV_per_atom": -0.502, "structure_is_by_analogy": true}], "energy_above_that_mixture_meV_per_atom": -7}, "measured": ["Measured on EuH2 (Pnma): band gap 1.85 eV (optical absorption).", "Measured on EuH2 (Pnma): volume 14.20 Å³/atom (diffraction)."], "notes_on_the_results": {"notes": ["Through its 11 H, Eu shares faces with 12 Eu, and corners with 8 Eu.", "The formation energy is relative to distorted bcc Eu (antiferromagnetic in r²SCAN) and H₂ molecules.", "The crystal lies 35 meV per atom above another structure of this formula, a measured one (COD 1521434) in space group Pnma. That structure has a formation energy of −0.683 eV per atom and 13.4 Å³ per atom, and is listed with 12 atoms in its primitive cell. On its own mesh of k-points, that structure's gap is 0.4 eV in r²SCAN (a full calculation may find another magnetic order, and a gap that differs by about 1 eV).", "It has no gap, as the valence and conduction bands overlap, by at least 0.53 eV. r²SCAN puts europium's filled 4f states too high, which often closes a gap, and then makes its magnetic order unreliable. In that functional the crystal's electrons nearly fill whole bands, so the real one may well be a semiconductor."]}, "run_times": {"relaxation_and_ground_state": ["r²SCAN single point, 8 runs (spin-polarised): from 8 s (6 atoms, 700 k-points, light settings) to 16 s (12 atoms, 240 k-points) on 4 vCPUs (AMD EPYC), summing to 88 s.", "r²SCAN single point, 5 runs (spin-polarised, light settings): from 6 s (12 atoms, 350 k-points) to 22 s (24 atoms, 252 k-points) on 16 vCPUs (AMD EPYC), summing to 53 s.", "r²SCAN relaxation, 2 runs (spin-polarised): 9 s (6 atoms, 700 k-points, 6 steps) and 15 s (12 atoms, 240 k-points, 5 steps) on 16 vCPUs (AMD EPYC).", "r²SCAN single point with band energies, 2 runs (6 atoms, 1,323 k-points, spin-polarised): 13 s (bands at 251 k-points) and 14 s (bands at 719 k-points) on 16 vCPUs (AMD EPYC).", "r²SCAN single point with band energies, 4 runs (6 atoms, 1,323 k-points, spin-polarised): from 12 s (bands at 7 k-points) to 13 s (bands at 21 k-points) on 4 vCPUs (AMD EPYC), summing to 50 s.", "Together these used 37 vCPU-minutes."]}}